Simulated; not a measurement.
{"formula": "K3Na2ReO6", "space_group": "C2/m", "property": "electric field gradients and quadrupole couplings", "method": {"name": "r²SCAN", "program": "dft", "known_error": "In our tests on 74 crystals, 83 quadrupole couplings of various elements lay typically 10% from the measured ones, and within 25% four times in five, though small ones can be far off."}, "notes": ["The gradients are for atoms at rest. Vzz is the tensor's principal value of largest size. A coupling is the size of eQVzz/h, for the isotope's tabulated quadrupole moment Q (Stone, IAEA, INDC(NDS)-0833, 2021). A site's number counts its element's sites in the structure's order. The gradients are calculated with harder PAW data than usual, which can change the gradients at elements other than Re by about a tenth.", "Spin–orbit coupling is left out, which can move the gradients at and beside Re. In our tests it moved some heavy elements' by next to nothing, and Bi's in Bi₂Se₃ by over half.", "The remaining notes are on the crystal's structure and ground state.", "The gap in r²SCAN is typically 20 to 30% too narrow, by our tests."], "structure": {"cell": {"a": 5.822, "b": 10.031, "c": 6.163, "beta": 108.08}, "sites": [["K", "2a", 0, 0, 0], ["K", "4g", 0, 0.3228, 0], ["Na", "4h", 0, 0.1658, 0.5], ["Re", "2d", 0, 0.5, 0.5], ["O", "4i", 0.2977, 0, 0.6888], ["O", "8j", 0.196, 0.3658, 0.6838]], "relaxed_in": "r²SCAN", "starting_structure": "a calculated one from the Open Quantum Materials Database"}, "values": {"sites": {"K1": {"Vzz_1e21_V_per_m2": -6.47, "asymmetry": 0.16, "isotope": "39K", "quadrupole_coupling_size_MHz": 9.43, "highest_NQR_line_MHz": 4.73}, "K2": {"Vzz_1e21_V_per_m2": -4.68, "asymmetry": 0.21, "isotope": "39K", "quadrupole_coupling_size_MHz": 6.82, "highest_NQR_line_MHz": 3.44}, "Na": {"Vzz_1e21_V_per_m2": 1.13, "asymmetry": 0.18, "isotope": "23Na", "quadrupole_coupling_size_MHz": 2.84, "highest_NQR_line_MHz": 1.43}, "Re": {"Vzz_1e21_V_per_m2": 1.82, "asymmetry": 0.11, "Vzz_axis": "at 52° to its shortest bond (to O)", "isotope": "187Re", "quadrupole_coupling_size_MHz": 85.5, "highest_NQR_line_MHz": 25.6}, "O1": {"Vzz_1e21_V_per_m2": 2.35, "asymmetry": 0.0, "isotope": "17O", "quadrupole_coupling_size_MHz": 1.46, "highest_NQR_line_MHz": 0.437}, "O2": {"Vzz_1e21_V_per_m2": 2.51, "asymmetry": 0.04, "isotope": "17O", "quadrupole_coupling_size_MHz": 1.55, "highest_NQR_line_MHz": 0.466}}}, "ground_state": {"method": "r²SCAN", "program": "dft", "energy_above_hull_meV_per_atom": 9, "magnetic_order": "none"}, "notes_on_the_results": {"notes": ["By Löwdin's projections, Re's d orbitals hold 4.52 electrons, and dxy + dx²−y² − (dxz + dyz)/2 − dz² is 0.00, with z along the axis of Vzz. These counts move charge from anions to cations, so they compare only between sites with like neighbours, and to about 0.03 electron. A positive imbalance makes Vzz more positive, but uneven p orbitals, which aren't counted, often outweigh it."]}, "run_times": {"this_property": ["r²SCAN single point with electric field gradients (12 atoms, 240 k-points, 800 eV cutoff): 48 s on 4 vCPUs (Intel Xeon).", "r²SCAN single point (12 atoms, 240 k-points): 27 s on 4 vCPUs (AMD EPYC).", "Together these used 5.0 vCPU-minutes."]}}